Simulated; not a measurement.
{"film": "amorphous In–Ga–Zn oxide (In:Ga:Zn = 1:4:1)", "defect": "one added H", "series": "Added H atoms in amorphous In–Ga–Zn oxide (In:Ga:Zn = 1:4:1), from site to site", "method": "Plane-wave PAW DFT in our DFT code, at the one k-point (¼, ¼, ¼) and at the film's own fixed lattice. r²SCAN found the structures, with the middle of a smooth cutoff at 330 eV in the searches and then at 540 eV. HSE06, DD-PBE0 and HISS are single points at those structures, at 510 eV. DD-PBE0 has 1/ε∞ = 0.294 of exact exchange, by the film's calculated ε∞, and HISS is a double range-separated hybrid. An even number of electrons was relaxed without spin, and then tested for a lower magnetic state in r²SCAN, but in the hybrids only at saddles with a narrow gap. \"HSE06, relaxed\" is no single point, but has each structure converged again in HSE06. At each charge DFT relaxed starting structures about the site, and for a full shell that stayed there a learned potential proposed more. The lowest form at the site was taken, which needn't be the lowest in the cell. Where hops were searched, it then settled, step by step, into any lower minimum that it reaches with its electrons kept, either over less than 0.2 eV or, if that minimum is no hop away, by a way no higher than its lowest hop. Values are for the settled form unless they say otherwise. H was searched throughout one sphere, of radius 3.5 Å about an O, so its forms lie at different places. At +1 it's a hydroxyl. At −1 it was searched as H⁻ on metal, and separately as a hydroxyl beside two electrons that metals trap within 4.2 Å of the H, and a level takes the lower of those in each method unless it says otherwise. That second search mostly began by drawing two metals together as the O between them made way. It had no learned potential, hops or settling, so how fast its form arises is unknown, and charge 0 wasn't started from it. A hop moves an O or H by over 1.5 Å to another site, or changes what an H is bonded to. It keeps any trapped electrons at every minimum and saddle on its way, and in r²SCAN has a barrier back of at least 0.15 eV. Its barrier is r²SCAN's highest saddle over the start, with no zero-point energy or correction for images. Where it has several, those within 0.1 eV of that one were tested too, and some lower ones, as where its prefactor is large. Its rate adds the waiting time over any of them that lengthens the wait by a quarter or more in some method. An untested one may still be the slowest. A rate is along that one way, and counts no time in any minimum but the start. A hop's end may fall further. A single hop may be undone, so these aren't the activation energies of diffusion. Climbing-image nudged elastic bands (NEBs) ran towards the likeliest neighbouring minima. A saddle was sought at each hump, and any that converged was relaxed down both sides, until saddles, or NEBs with no hump, joined the two ends, or a few rounds had run. The lowest hops found are given, with each sort of end in turn. Rates are from harmonic transition-state theory with quantum modes and no thermal expansion, times Skodje and Truhlar's tunnelling factor for a parabolic barrier. A prefactor is one saddle's rate divided by exp(−barrier/kT), so it includes the zero-point energy, which the barrier leaves out. Every method's rate has r²SCAN's prefactor, in which any other mode within 15 cm⁻¹ of zero counts as 15. The modes are the whole cell's, at the lower cutoff. Structures and charges are r²SCAN's. In, Ga and Zn count as bonded to O within 2.65, 2.35 and 2.5 Å, and to H within 2.45, 2.2 and 2.25. A bond to O is broken or made if it passes that by 0.15 Å on both sides. Coordinates are in Å from the O, the vacant site, the H or the middle of two H.", "film's_making": "The film is modelled by 8 cubic, periodic and stoichiometric cells of 174 atoms, with no surface and no hydrogen of their own. A learned potential cooled each from a melt, at 10 K/ps from 1,900 to 700 K, at no pressure. r²SCAN relaxed the cells to zero pressure, though a cube keeps a shear stress of about 1 GPa, and aged them: it put a vacancy (neutral, and +2) or a proton at each O, or a hydride beside each metal atom, relaxed, undid that and relaxed again, and kept any form that was over 0.04 eV lower with no O–O or metal–metal bond. A wider search can still find lower ones. A sputtered or ALD film isn't made so, and its structure may differ.", "known_errors": "At 34 sites r²SCAN's search was repeated with twice the effort and another seed. Of their 50 lowest barriers, 37 stayed within 0.05 eV. The rest moved by a median of 24%, and three several-fold, mostly as the defect began in another form. At the full cutoff and with opposite finite differences, 12 hops' r²SCAN prefactors moved by 0.08 of a decade (root mean square; 20%), but the harmonic approximation itself wasn't tested. Converged again in cells eight times as large, in r²SCAN at the lower cutoff, 61 barriers moved by 0.10 eV (root mean square; 12% of their mean), and most where the defect rearranges the film widely. Nine more had saddles whose filled level lay over r²SCAN's conduction edge or within 0.3 eV of it, and at least four of those ionised. Even with their electrons kept at the defect, the nine fell by 25% on average (17% in HSE06 at those structures), and two by over 75%. At the same structures, 31 r²SCAN barriers differed in VASP by 0.05 eV (root mean square; 6%). Against the RPA at the same structures, 36 barriers of defects with H were on average 12% lower in r²SCAN, and 7 to 8% in HSE06 and DD-PBE0, while HISS's scattered by 12%. For 24 of bare vacancies, the root mean square difference was 5% in HSE06 and DD-PBE0, 10% in r²SCAN and 14% in HISS. ", "lab_check": "We found no measurement of single hops in a film, or of H⁻'s, so only H⁺'s long-range diffusion was tested. For H⁺ in crystalline In₂O₃, HSE06's diffusivity at 450 °C was 6 times the measured one, within our bar of 30 times, but its activation energy was 44% (0.21 eV) too high, which misses our bar of 25%. In amorphous InGaZnO₄, HSE06's diffusivity (a geometric mean of eight cells) was off from four measured ones by a factor of 12 (from the logarithms' root mean square), within the bar of 30, being about 12 times too low at 100 °C and 19 times too high at 400. Its activation energy was 54% (0.44 eV) over the slope through those four, which misses the bar of 25%, and the other methods' were 46 to 68% over. The search was widened after the first comparison, in which HSE06 had a factor of 14 and 61%. The four are from one study, by way of a later paper's figure, of films rich in H whose ratio we took to be 1:1:1, and don't lie on one line: deuterium's slope up to 200 °C is 0.89 eV, and H's from 300 °C is 1.29. In crystalline ZnO, where we set no bar as measured slopes disagree, HSE06's diffusivity at 300 °C was about 85 times two measured ones, which traps may lower. Models of films' anneals and transistors' drift that were built on like calculations have missed their tests against measurements.", "cell": {"atoms": "In12 Ga48 Zn12 O102", "side_Å": 12.8, "film's_density_g/cm³": 5.53}, "site": "cell 8, site 169, an O that was chosen at random, apart from its cell's others", "charges": [{"charge": "+1", "start": {"hydrogen_is": "a hydroxyl", "hydrogen": [{"nearest_O_Å": 0.973, "next_O_Å": 1.98, "between_those_O_Å": 2.86, "nearest_O's_metals": "Zn at 1.91 Å (4 O), In at 2.18 Å (6 O)", "Bader_charge_e": 0.59}]}, "search": "19 relaxations at neighbouring places, 37 NEBs and 46 saddles", "hops": [{"hop": "the proton moves to another O", "saddles_on_the_way": 2, "H_moves_Å": [3.27], "film's_change": {"furthest_move": "Ga by 1.13 Å", "move_over_0.5_Å": "1 Ga", "bonds_broken": "2 Ga–O", "bonds_made": "1 Ga–O"}, "saddle": {"its_unstable_mode_moves_most": "H", "hydrogen": [{"nearest_O_Å": 1.223, "next_O_Å": 1.25, "between_those_O_Å": 2.46, "nearest_O's_metals": "Ga at 1.82 Å (4 O), Ga at 2.08 Å (5 O)", "Bader_charge_e": 0.6}], "atoms_within_3.5_Å_of_the_moving_H_xyz": "H 0.00 0.00 0.00; O 1.00 -0.71 0.06; O -0.93 0.81 -0.20; Ga 2.10 0.63 -0.52; Ga -0.53 0.85 -2.09; O -1.29 -1.97 0.17; Ga 0.03 -1.84 1.51; Zn -0.95 2.33 1.05; O 1.24 1.23 -2.09; In -2.75 -0.45 0.40; O 0.38 -0.52 2.77; O -1.26 -0.78 -2.55; Ga -0.98 -2.34 -1.65; O 2.14 2.29 0.35; O -2.52 0.27 2.37", "imaginary_wavenumber_cm⁻¹": 913}, "end": {"hydrogen_is": "a hydroxyl", "hydrogen": [{"nearest_O_Å": 0.981, "next_O_Å": 1.81, "between_those_O_Å": 2.64, "nearest_O's_metals": "Ga at 1.84 Å (4 O), In at 2.26 Å (5 O)", "Bader_charge_e": 0.6}]}, "end_over_the_start_eV": {"r²SCAN": 0.42, "HSE06": 0.37, "DD-PBE0": 0.34, "HISS": 0.27, "HSE06, relaxed": 0.38}, "barrier's_range_across_methods": {"eV": 0.01, "percent_of_their_mean": 1}, "zero-point_change_eV": -0.11, "rates": {"100 °C": {"prefactor_THz": 680.0, "log10_of_the_rate_per_second": {"r²SCAN": 5.1, "HSE06": 5.2, "DD-PBE0": 5.1, "HISS": 5.2, "HSE06, relaxed": 5.2}, "range_in_decades": 0.1, "H's_rate_over_D's": 4.7}, "250 °C": {"prefactor_THz": 210.0, "log10_of_the_rate_per_second": {"r²SCAN": 7.4, "HSE06": 7.5, "DD-PBE0": 7.4, "HISS": 7.4, "HSE06, relaxed": 7.4}, "range_in_decades": 0.1, "H's_rate_over_D's": 3.0}, "400 °C": {"prefactor_THz": 120.0, "log10_of_the_rate_per_second": {"r²SCAN": 8.7, "HSE06": 8.7, "DD-PBE0": 8.7, "HISS": 8.7, "HSE06, relaxed": 8.7}, "range_in_decades": 0.1, "H's_rate_over_D's": 2.4}}}, {"hop": "the proton moves to another O", "saddles_on_the_way": 1, "H_moves_Å": [1.83], "film's_change": {"furthest_move": "Ga by 1.22 Å", "move_over_0.5_Å": "2 Ga and 1 O", "bonds_broken": "1 In–O and 2 Ga–O", "bonds_made": "2 Ga–O"}, "saddle": {"its_unstable_mode_moves_most": "H", "hydrogen": [{"nearest_O_Å": 1.235, "next_O_Å": 1.24, "between_those_O_Å": 2.41, "nearest_O's_metals": "Ga at 1.94 Å (5 O), Ga at 2.00 Å (5 O), In at 2.28 Å (6 O)", "Bader_charge_e": 0.6}], "imaginary_wavenumber_cm⁻¹": 1049}, "end": {"hydrogen_is": "a hydroxyl", "hydrogen": [{"nearest_O_Å": 0.977, "next_O_Å": 2.16, "between_those_O_Å": 2.61, "nearest_O's_metals": "Ga at 1.96 Å (5 O), Ga at 2.26 Å (5 O), In at 2.29 Å (6 O)", "Bader_charge_e": 0.59}]}, "end_over_the_start_eV": {"r²SCAN": 0.49, "HSE06": 0.49, "DD-PBE0": 0.5, "HISS": 0.49, "HSE06, relaxed": 0.49}, "barrier's_range_across_methods": {"eV": 0.1, "percent_of_their_mean": 13}, "zero-point_change_eV": -0.13, "rates": {"100 °C": {"prefactor_THz": 1100.0, "log10_of_the_rate_per_second": {"r²SCAN": 4.5, "HSE06": 4.2, "DD-PBE0": 3.8, "HISS": 3.0, "HSE06, relaxed": 4.1}, "range_in_decades": 1.4, "H's_rate_over_D's": 5.1}, "250 °C": {"prefactor_THz": 290.0, "log10_of_the_rate_per_second": {"r²SCAN": 6.9, "HSE06": 6.7, "DD-PBE0": 6.4, "HISS": 5.9, "HSE06, relaxed": 6.7}, "range_in_decades": 1.0, "H's_rate_over_D's": 3.1}, "400 °C": {"prefactor_THz": 150.0, "log10_of_the_rate_per_second": {"r²SCAN": 8.3, "HSE06": 8.2, "DD-PBE0": 7.9, "HISS": 7.5, "HSE06, relaxed": 8.1}, "range_in_decades": 0.8, "H's_rate_over_D's": 2.4}}}, {"hop": "the proton moves to another O", "saddles_on_the_way": 1, "H_moves_Å": [1.61], "film's_change": {"furthest_move": "Ga by 1.22 Å", "move_over_0.5_Å": "1 Ga", "bonds_broken": "1 Ga–O", "bonds_made": "1 Ga–O"}, "saddle": {"its_unstable_mode_moves_most": "H", "hydrogen": [{"nearest_O_Å": 1.198, "next_O_Å": 1.32, "between_those_O_Å": 2.37, "nearest_O's_metals": "Ga at 1.95 Å (4 O), Ga at 1.98 Å (4 O), Ga at 2.06 Å (5 O)", "Bader_charge_e": 0.6}], "imaginary_wavenumber_cm⁻¹": 1210}, "end": {"hydrogen_is": "a hydroxyl", "hydrogen": [{"nearest_O_Å": 0.984, "next_O_Å": 2.01, "between_those_O_Å": 2.9, "nearest_O's_metals": "Ga at 1.98 Å (4 O), Ga at 2.08 Å (4 O), Ga at 2.22 Å (5 O)", "Bader_charge_e": 0.62}]}, "end_over_the_start_eV": {"r²SCAN": 0.53, "HSE06": 0.56, "DD-PBE0": 0.57, "HISS": 0.56, "HSE06, relaxed": 0.55}, "barrier_eV": {"HSE06": 1.16, "DD-PBE0": 1.2, "HISS": 1.26}, "barrier's_range_across_methods": {"eV": 0.15, "percent_of_their_mean": 12}, "zero-point_change_eV": -0.13, "rates": {"100 °C": {"prefactor_THz": 5100.0, "log10_of_the_rate_per_second": {"r²SCAN": 0.6, "HSE06": 0.0, "DD-PBE0": -0.4, "HSE06, relaxed": -0.1}, "range_in_decades": 2.0, "H's_rate_over_D's": 6.4}, "250 °C": {"prefactor_THz": 1100.0, "log10_of_the_rate_per_second": {"r²SCAN": 4.3, "HSE06": 3.8, "DD-PBE0": 3.5, "HISS": 2.9, "HSE06, relaxed": 3.8}, "range_in_decades": 1.4, "H's_rate_over_D's": 3.3}, "400 °C": {"prefactor_THz": 530.0, "log10_of_the_rate_per_second": {"r²SCAN": 6.4, "HSE06": 6.0, "DD-PBE0": 5.8, "HISS": 5.3, "HSE06, relaxed": 6.0}, "range_in_decades": 1.1, "H's_rate_over_D's": 2.5}}}]}, {"charge": "−1", "start": {"hydrogen_is": "H on metal", "hydrogen": [{"nearest_O_Å": 2.305, "its_metals": "Ga at 1.62 Å (4 O), Ga at 1.86 Å (5 O)", "Bader_charge_e": -0.47}]}, "search": "43 relaxations at neighbouring places, 45 NEBs and 52 saddles", "ionising": "It can give electrons to the conduction band, as it becomes a hydroxyl. In r²SCAN the lowest such way found has its top 1.39 eV over the start. That is only an upper bound, and has no rate, since the band lies well over its true edge at this k-point.", "hops": [{"hop": "H moves among the metals", "saddles_on_the_way": 3, "H_moves_Å": [4.23], "film's_change": {"furthest_move": "Ga by 1.71 Å", "move_over_0.5_Å": "4 Ga and 3 O", "bonds_broken": "4 Ga–O", "bonds_made": "1 In–O, 3 Ga–O and 1 Zn–O"}, "saddle": {"its_unstable_mode_moves_most": "H", "hydrogen": [{"nearest_O_Å": 1.94, "its_metals": "Ga at 1.46 Å (3 O), Ga at 2.01 Å (4 O)", "Bader_charge_e": -0.35}], "imaginary_wavenumber_cm⁻¹": 304}, "end": {"hydrogen_is": "H on metal", "hydrogen": [{"nearest_O_Å": 2.165, "its_metals": "Ga at 1.61 Å (4 O), Ga at 1.77 Å (4 O)", "Bader_charge_e": -0.43}]}, "end_over_the_start_eV": {"r²SCAN": 0.87, "HSE06": 0.71, "DD-PBE0": 0.63, "HISS": 0.44, "HSE06, relaxed": 0.71}, "barrier's_range_across_methods": {"eV": 0.35, "percent_of_their_mean": 31}, "zero-point_change_eV": 0.04, "rates": {"100 °C": {"prefactor_THz": 8.2, "log10_of_the_rate_per_second": {"r²SCAN": -4.7, "HSE06": -3.1, "DD-PBE0": -2.2, "HISS": 0.1, "HSE06, relaxed": -2.9}, "range_in_decades": 4.8, "H's_rate_over_D's": 1.2}, "250 °C": {"prefactor_THz": 12.0, "log10_of_the_rate_per_second": {"r²SCAN": 0.5, "HSE06": 1.7, "DD-PBE0": 2.3, "HISS": 3.9, "HSE06, relaxed": 1.8}, "range_in_decades": 3.4, "H's_rate_over_D's": 1.2}, "400 °C": {"prefactor_THz": 15.0, "log10_of_the_rate_per_second": {"r²SCAN": 3.4, "HSE06": 4.3, "DD-PBE0": 4.8, "HISS": 6.1, "HSE06, relaxed": 4.4}, "range_in_decades": 2.7, "H's_rate_over_D's": 1.2}}}, {"hop": "from H on metal to a hydroxyl", "saddles_on_the_way": 2, "H_moves_Å": [2.69], "film's_change": {"furthest_move": "Ga by 1.81 Å", "move_over_0.5_Å": "1 Ga and 2 O", "bonds_broken": "3 Ga–O", "bonds_made": "1 In–O and 1 Ga–O"}, "saddle": {"its_unstable_mode_moves_most": "H", "hydrogen": [{"nearest_O_Å": 1.268, "next_O_Å": 2.6, "between_those_O_Å": 2.6, "nearest_O's_metals": "Ga at 1.84 Å (5 O), Ga at 1.90 Å (5 O)", "Bader_charge_e": 0.14}], "imaginary_wavenumber_cm⁻¹": 1000}, "end": {"hydrogen_is": "a hydroxyl", "hydrogen": [{"nearest_O_Å": 0.972, "next_O_Å": 2.12, "between_those_O_Å": 2.84, "nearest_O's_metals": "Ga at 1.92 Å (4 O), Ga at 1.94 Å (5 O)", "Bader_charge_e": 0.59}], "trapped_electrons": {"of_the_highest_filled_level": "Ga with 3 O has 23% (and gains 0.78 e), Ga with 4 O has 12% (and gains 0.35 e)", "closest_of_those_metals": "Ga–Ga at 2.34 Å, against 2.79 in the perfect film"}}, "end_over_the_start_eV": {"r²SCAN": 0.8, "HSE06": 0.7, "DD-PBE0": 0.69, "HISS": 0.64, "HSE06, relaxed": 0.7}, "barrier's_range_across_methods": {"eV": 0.07, "percent_of_their_mean": 5}, "zero-point_change_eV": -0.07, "rates": {"100 °C": {"prefactor_THz": 1000.0, "log10_of_the_rate_per_second": {"HSE06": -4.3, "DD-PBE0": -4.5, "HISS": -5.2, "HSE06, relaxed": -4.2}, "range_in_decades": 0.9, "H's_rate_over_D's": 3.0}, "250 °C": {"prefactor_THz": 490.0, "log10_of_the_rate_per_second": {"HSE06": 0.9, "DD-PBE0": 0.8, "HISS": 0.3, "HSE06, relaxed": 0.9}, "range_in_decades": 0.7, "H's_rate_over_D's": 2.1}, "400 °C": {"prefactor_THz": 350.0, "log10_of_the_rate_per_second": {"HSE06": 3.9, "DD-PBE0": 3.7, "HISS": 3.4, "HSE06, relaxed": 3.9}, "range_in_decades": 0.5, "H's_rate_over_D's": 1.8}}, "notes": ["At the saddle, in r²SCAN, the highest filled level lies over the conduction edge or within 0.3 eV of it, so in a larger cell the band may take its electrons."]}], "notes": ["The search ended while the defect was still finding lower forms, so few of this one's hops were tried."]}], "note_on_the_runs": "A run of rough relaxations has up to four, with the time of all and the steps of the longest.", "run_times": ["rough r²SCAN relaxations of a search, in our DFT code, 11 runs (175 atoms): 139 to 357 s each on 8 vCPUs (AMD EPYC).", "rough r²SCAN bands, with their saddles and descents, in our DFT code, 82 runs (175 atoms): 99 to 2,975 s each on 8 vCPUs (AMD EPYC, AMD EPYC 9755, Intel Xeon).", "r²SCAN saddle search and single point, in our DFT code, 6 runs (175 atoms): 234 to 506 s each on 8 vCPUs (AMD EPYC, AMD EPYC 9755, Intel Xeon).", "single points in HSE06, DD-PBE0, HISS, with the search for lower states, in our DFT code, 10 runs (175 atoms): 39 to 115 s each on one H100.", "HSE06 saddle search and single point, in our DFT code, 5 runs (175 atoms): 29 to 31 s each on one H100.", "r²SCAN relaxation and single point, in our DFT code, 5 runs (175 atoms): 188 to 366 s each on 8 vCPUs (AMD EPYC, AMD EPYC 9755, Intel Xeon).", "HSE06 relaxation and single point, in our DFT code, 5 runs (175 atoms): 23 to 33 s each on one H100.", "the whole cell's rough r²SCAN force constants, by finite differences, in our DFT code, 3 runs (175 atoms): 14,069 to 17,351 s each on 4 vCPUs (AMD EPYC).", "the whole cell's rough r²SCAN force constants, by finite differences, in our DFT code, 5 runs (175 atoms): 190 to 307 s each on one H100.", "rough r²SCAN relaxations of a search, in our DFT code, 6 runs (175 atoms): 412 to 915 s each on 4 vCPUs (AMD EPYC 9755, Intel Xeon).", "single points in r²SCAN, HSE06, DD-PBE0, HISS, with the search for lower states, in our DFT code, 2 runs (175 atoms): 47 to 56 s each on one H100."]}